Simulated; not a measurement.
{"formula": "MgSn3Br2Cl6", "space_group": "C2/m", "property": "refractive index and optical absorption", "method": {"name": "r²SCAN+rVV10 by independent particles, moved to HSE06's gap, without excitons, local fields, phonons or spin–orbit coupling", "program": "dft", "known_error": "In our tests on 54 crystals with direct gaps over 1.2 eV, it missed the refractive index measured below the gap by 3% on average, while Abbe numbers were about a quarter too high, and absorption near the edge was often only half the measured."}, "notes": ["The onsets share the error of HSE06's gap. In our tests on 31 oxides and halides of Zn, Cd, Ga, In, Ge, Sn or Sb, HSE06's gap was nearly always narrower than the measured one, by 0.55 eV on average.", "The remaining notes are on the crystal's structure and ground state.", "The gap of a halide in r²SCAN+rVV10 is typically 25 to 35% too narrow, by our tests."], "caution": "Some of these results are doubtful; see the notes after them.", "values": {"refractive_index_at_long_wavelengths": 2.15, "electronic_permittivity": 4.62, "refractive_index_at_589_nm": 2.28, "refractive_index_at_589_nm_by_polarisation": {"at 38° from c": 2.18, "along b": 2.22, "at 35° from a": 2.42}, "birefringence_at_long_wavelengths": 0.172, "birefringence_at_589_nm": 0.243, "abbe_number": 10, "onset_of_direct_absorption_at_1_per_μm_eV": 2.93, "onset_above_band_gap_eV": 0.13, "onset_of_direct_absorption_at_10_per_μm_eV": 3.35, "direct_absorption_at_589_nm_per_μm": 0, "efficiency_of_an_ideal_solar_cell_0.5_μm_thick_by_direct_absorption_percent": 5.1}, "structure": {"cell": {"a": 14.217, "b": 7.871, "c": 6.203, "beta": 92.76}, "sites": [["Mg", "2a", 0, 0, 0], ["Sn", "2d", 0, 0.5, 0.5], ["Sn", "4e", 0.25, 0.25, 0], ["Br", "4i", 0.3152, 0, 0.6866], ["Cl", "4i", 0.1485, 0, 0.2284], ["Cl", "8j", 0.072, 0.2318, 0.7716]], "relaxed_in": "r²SCAN+rVV10", "starting_structure": "a calculated one from the Alexandria database"}, "ground_state": {"method": "r²SCAN+rVV10", "program": "dft", "energy_above_hull_meV_per_atom": 85, "magnetic_order": "none"}, "notes_on_the_results": {"notes": ["Every transition is moved up by 0.47 eV, which makes the least direct gap 2.92 eV, as in HSE06. The band gap in HSE06 is 2.80 eV, and without phonons nothing is absorbed between the two.", "The transition across r²SCAN+rVV10's least direct gap, at Γ, is weak: its Kane energy 2|p|²/m is 0.93 eV, as a mean over polarisations. The first transition at that point whose mean Kane energy is 1 eV or more lies 0.35 eV higher.", "Some polarisation reaches 1 per μm at 2.92 eV, and at 3.23 eV all of them do, a spread of 0.32 eV. The first polarisation lies at 39° from a and the last along b, 90° apart.", "Up to 10 eV, the mean ε₂, smoothed by 0.1 eV, has a peak of 8.0 at 6.0 eV.", "Sunlight (AM1.5G) offers 3.1 mA/cm² above the band gap of 2.80 eV, of which a film 500 nm thick on a mirror, with no reflection at its front, absorbs 2.2 by direct transitions. With only the radiative loss of a perfect absorber with that gap, a film's efficiency would be 5.1%.", "Spin–orbit coupling, which is left out, narrows the least direct gap by 0.06 eV, and may move the onsets by as much."]}, "run_times": {"this_property": ["HSE06 single point with band energies (12 atoms, 30 k-points, bands at 3 k-points): 27 s on 16 vCPUs (Intel Xeon).", "r²SCAN+rVV10 single point with independent-particle optics (12 atoms, 48 k-points, 24-point k-mesh for the optics, 116 bands, k·p interpolation between the k-points): 84 s on 4 vCPUs (Intel Xeon).", "r²SCAN+rVV10 single point with independent-particle optics (12 atoms, 48 k-points, 1 k-point for the optics, 23 empty bands): 47 s on 4 vCPUs (Intel Xeon).", "Together these used 16 vCPU-minutes."]}}